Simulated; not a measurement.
{"formula": "Ca4S3", "space_group": "R-3m", "property": "relaxed structure and formation energy", "method": {"name": "r²SCAN+rVV10", "program": "dft", "known_error": "On layered crystals in our tests, it missed measured formation enthalpies by 0.08 eV per atom and volumes by 1.9% on average. Its competing phases and elements may have used any of our builds. Put on one zero, their energies agreed within 0.13 meV per atom in nine of ten, but about one magnetic run in fifty ended in another state."}, "notes": ["A learned potential took the relaxation's first steps, and DFT finished it. No distortion of lower symmetry was looked for, except any that an order of spins or orbitals brings, so the crystal may be unstable against one.", "The hull is built from a list of measured and predicted phases of these elements, in the same method. Most of those were relaxed by a learned potential and then loosely by DFT, which in a few left the potential's cell as it was.", "The states at the Fermi level are averaged over about 0.1 eV.", "A label such as Ca1 counts that element's sites, in the structure's order.", "The formation energy is relative to fcc Ca and orthorhombic S₈.", "Our list of phases has no other structure of this formula, so none was compared."], "caution": "Some of these results are doubtful; see the notes after them.", "values": {"formation_energy_eV_per_atom": -2.088, "energy_above_hull_meV_per_atom": 43, "cohesive_energy_eV_per_atom": 4.67, "band_gap_eV": 0.0, "states_at_fermi_level_per_eV_per_atom": 0.18, "unenhanced_sommerfeld_coefficient_mJ_per_K2_per_mol_of_atoms": 0.42, "density_g_per_cm3": 2.36, "volume_Å3_per_atom": 25.75, "magnetic_order": "none", "dimensions_of_bonding": 2, "is_polar": false, "nearest_neighbours_Å": {"Ca–S": 2.82}, "neighbours": {"Ca1": "3 S at 2.82 Å [CaS₃, with angles of 90°]", "Ca2": "6 S (3 at 2.82 and 3 at 2.84 Å) [CaS₆ octahedron]", "S1": "6 Ca at 2.82 Å", "S2": "6 Ca (3 at 2.82 and 3 at 2.84 Å)"}, "shortest_distances_of_other_pairs_Å": {"Ca–Ca": 3.96}, "lowest_mixture_of_other_formulas": [{"formula": "CaS", "space_group": "Fm-3m", "share_of_atoms": 0.857, "formation_energy_eV_per_atom": -2.485, "structure_is_from": "the Materials Project"}, {"formula": "Ca", "share_of_atoms": 0.143}], "energy_above_that_mixture_meV_per_atom": 43}, "structure": {"cell": {"a": 3.987, "c": 39.278}, "sites": [["Ca", "6c", 0, 0, 0.1256], ["Ca", "6c", 0, 0, 0.375], ["S", "3a", 0, 0, 0], ["S", "6c", 0, 0, 0.2494]], "relaxed_in": "r²SCAN+rVV10", "before_relaxation": {"source": "a calculated one from the Alexandria database", "space_group": "R-3m", "cell": {"a": 4.015, "c": 39.439}, "sites": [["Ca", "6c", 0, 0, 0.1257], ["Ca", "6c", 0, 0, 0.375], ["S", "3a", 0, 0, 0], ["S", "6c", 0, 0, 0.2491]]}}, "notes_on_the_results": {"notes": ["Through its 3 S, Ca1 shares edges with 3 Ca, and corners with 9 Ca (Ca–S–Ca 90 to 180°). Through its 6 S, Ca2 shares edges with 12 Ca, and corners with 6 Ca (Ca–S–Ca 180°).", "The strongest bonds, judged by their lengths, form layers, and the shortest contact between those is Ca–Ca at 3.96 Å.", "The relaxed crystal is itself among the listed phases, one from Alexandria.", "No moments survive from a start with parallel spins.", "It has no gap, as the valence and conduction bands overlap, by at least 0.24 eV.", "The Ca–Ca contact of 3.96 Å isn't counted as a bond, but is at most 5% longer than the bonds in Ca metal, so the crystal's bonding may well be three-dimensional after all."]}, "run_times": {"relaxation_and_ground_state": ["The learned potential PET-MAD, first guess at the structure, which DFT may not use (7 atoms): 17 s on 4 vCPUs (AMD EPYC).", "r²SCAN+rVV10 single point, 4 runs (7 atoms): from 5 s (196 k-points, light settings) to 10 s (675 k-points) on 4 vCPUs (AMD EPYC), summing to 32 s.", "r²SCAN+rVV10 relaxation (7 atoms, 256 k-points, 6 steps): 8 s on 16 vCPUs (AMD EPYC).", "r²SCAN+rVV10 single point with band energies, 2 runs (7 atoms, 256 k-points): 8 s (bands at 140 k-points) and 18 s (bands at 496 k-points) on 16 vCPUs (AMD EPYC).", "r²SCAN+rVV10 single point with band energies (7 atoms, 256 k-points, bands at 36 k-points): 10 s on 4 vCPUs (AMD EPYC).", "Together these used 13 vCPU-minutes."]}}